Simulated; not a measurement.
{"formula": "DyAgSb2", "space_group": "P4/nmm", "property": "plasma frequency and Fermi velocity", "method": {"name": "r²SCAN", "program": "Our DFT code and BoltzTraP2 26.3.1", "known_error": "In our tests on 28 metals, its plasma frequencies missed the measured ones by 13% in the median and were mostly too high, most of all in the magnets Fe and FeSn, at 1.7 and 2.6 times the measured."}, "notes": ["BoltzTraP2 interpolated the bands from 680 irreducible k-points. The sums over the Fermi surface are at 300 K, without spin–orbit coupling. The plasma frequency is Drude's, unscreened. All electrons are taken to have one mean free path λ, which isn't calculated. Correlations that make electrons heavier are left out.", "The remaining notes are on the crystal's structure and ground state.", "Dy is calculated as trivalent, with its 4f electrons held in the core, so their moment and levels are left out. Its PAW file is pslibrary's, regenerated with an added f projector that was set by agreement with VASP.", "The ground state's values with spin–orbit coupling are our DFT code's without it, plus the changes that VASP finds in r²SCAN, since our DFT code can't add it with our PAW files that hold 4f electrons in the core."], "structure": {"origin_choice": 2, "cell": {"a": 4.283, "c": 10.641}, "sites": [["Dy", "2c", 0.25, 0.25, 0.2675], ["Ag", "2a", 0.75, 0.25, 0], ["Sb", "2b", 0.75, 0.25, 0.5], ["Sb", "2c", 0.25, 0.25, 0.8185]], "relaxed_in": "r²SCAN", "starting_structure": "a measured one from the Crystallography Open Database"}, "values": {"plasma_frequency_eV": 4.54, "rms_fermi_velocity_1e5_m_per_s": 8.24, "resistivity_times_mean_free_path_1e-16_ohm_m2": 22.8, "lowest_plasma_frequency_eV": 2.08, "highest_plasma_frequency_eV": 5.37, "resistivity_times_mean_free_path_along_best_axis_1e-16_ohm_m2": 17.0, "resistivity_times_mean_free_path_along_worst_axis_1e-16_ohm_m2": 69.8}, "ground_state": {"method": "r²SCAN", "program": "our DFT code", "energy_above_hull_meV_per_atom": 0, "magnetic_order_without_4f_moments": "none"}, "notes_on_the_results": {"notes": ["The plasma frequency is 5.37 eV in the ab plane and 2.08 along c, with a root mean square of 4.54. On their own k-mesh, these sums have 0.28 states per eV and atom at the Fermi level.", "The resistivity times λ is 17.0 × 10⁻¹⁶ Ω m² in the ab plane and 69.8 along c, with a harmonic mean of 22.8."]}, "run_times": {"this_property": ["Our DFT code, r²SCAN single point with band energies, 2 runs (8 atoms, 256 k-points): 18 s (bands at 50 k-points) and 23 s (bands at 115 k-points) on 4 vCPUs (AMD EPYC).", "Our DFT code, r²SCAN single point with band energies, 5 runs (8 atoms, 256 k-points): from 11 s (bands at 320 k-points) to 17 s (bands at 680 k-points) on 16 vCPUs (AMD EPYC), summing to 62 s.", "BoltzTraP2, band interpolation and Boltzmann transport, 4 runs (8 atoms): from 7 s (4 bands, 50 irreducible k-points) to 11 s (5 bands, 680 irreducible k-points) on 4 vCPUs (AMD EPYC), summing to 34 s.", "Together these used 22 vCPU-minutes."]}}